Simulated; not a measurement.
{"defect": "interstitial N", "place": "1.1 Å into the amorphous InGaZnO₄ from interface 1, amorphous InGaZnO₄ under amorphous Al₂O₃", "stack": "amorphous Al₂O₃ on amorphous InGaZnO₄", "series": ["an interstitial at one place by the interface (at atom O134) in a stack of amorphous Al₂O₃ on amorphous InGaZnO₄, by its element"], "model": "The clean cell has 270 atoms and is 11.0 × 11.0 Å in the plane. It repeats 14 Å of amorphous InGaZnO₄ and 11 Å of amorphous Al₂O₃, with no vacuum. The periodic stack has 14 Å of amorphous InGaZnO₄ and 11 Å of amorphous Al₂O₃, with two abrupt interfaces and no hydrogen. Both glasses were melted and quenched together, with walls to keep their cations from mixing, on the learned potential NEP89, and then annealed on the learned potential PET-MAD, while a restraint kept the layers from polarising along the normal. This one was chosen from 8 that r²SCAN relaxed, by their energies, gaps, built-in fields and odd coordinations. r²SCAN aged it by keeping whichever of 630 local disturbances lowered it, and relaxed its atoms and its period at a fixed area. The disorder of so small a cell leaves a built-in field of about 0.4 V/nm in the amorphous InGaZnO₄, in r²SCAN. It is one model of many possible local structures.", "method": "Plane-wave PAW DFT in our DFT code, with waves that fade out about a cutoff of 510 eV and end at 561, the one k-point (¼, ¼, ¼) and 0.01 eV of Gaussian smearing. The meta-GGA r²SCAN and the screened hybrid HSE06 each relaxed all the atoms, at a fixed lattice. The learned potential PET-MAD, which knows no charge, relaxed 156 starts near this site and proposed 32 forms. Rough neutral single points, and then the relaxed states' orbitals, suggested which charges could be stable with the Fermi level between about 0.0 and 4.2 eV on HSE06's scale below. No charge past ±4 was tried, nor past ±2 in a cell that differs from the clean one only by an O atom or an added H. This case is an exception, as its search went on to +5. r²SCAN relaxed the likeliest forms, and some that were built by rule, with the charge +5, +3, +2, +1, 0, −1, −2 or −3. In each charge that it held, it also relaxed any new form among the lowest two that another learned potential found from those forms and 32 or more distortions. That search had two rounds, whose starts and forms are counted together, repeats included. The second had more and other distortions, and handed up to twice as many forms to r²SCAN. HSE06 relaxed the lowest of them and further starts, with the charge +3, +2, +1, 0 or −1. Each charge's lowest state was then solved again, in every functional, with a free spin and a search for lower electronic states. A charge counts only if it stays at the defect. Its periodic images are removed by this study's own solution of Komsa and Pasquarello's model, with a Gaussian charge and a fitted dipole between layers of calculated permittivity, lined up at the far atoms. As a check, HSE06 relaxed each state again in a cell of twice the area, without that search. A layer's band edges are calculated apart, in the same functional on a k-mesh, and lined up by the potential at its inner atoms. They are the bulk material's, and lack a thin layer's confinement, though a monolayer's are those of the lone sheet. A crystal's have r²SCAN's shift from spin–orbit coupling, which nothing else has, and a glass's lie in the tails of its bands. No energy has vibrations or temperature.", "known_errors": "Against 10 measured levels of dangling bonds at Si and SiC under SiO₂, HSE06 was 0.58 eV off on average (28% of the gap). That failed our check, as it did no better between like cases than predicting no change. On Si its +1/0 levels were on average 0.31 eV too low (28%), and its 0/−1 levels 0.13 eV too high (12%). On SiC those of a C adatom over a second-layer C, which may not be the measured centre, were 2.01 eV too high (62%). Against 46 measured levels of main-group defects in bulk crystals, placed in the middle of such stacks' channels, HSE06 gave a value for 43, and was 0.13 eV off on average (7% of the gap). That missed our marks, but beat predicting no change between like cases. Against 24 measured levels of transition metals placed likewise, HSE06 was 0.18 eV off on average (13% of the gap). That passed our check. Against 9 measured levels in insulators, which are less surely assigned, HSE06 gave a value for 7, and was 0.54 eV off on average (8% of the insulator's calculated gap), mostly too low. That missed our marks, but beat predicting no change between like cases. Against 36 measured valence offsets at insulators, HSE06 was 0.73 eV off on average (36% of their size), mostly too low. That missed our marks, but beat predicting no change between like cases. HSE06's isotropic hyperfine couplings were a median of 22% from 9 measured ones. That missed our marks, but beat predicting no change between like cases. This stack's HSE06 barrier for holes from amorphous InGaZnO₄ into amorphous Al₂O₃, as a mean over its interfaces, is 1.21 eV (127%) under one laboratory's measurement, and has the opposite sign, so which side's band edge is the higher is probably wrong here. A 4×4 k-mesh moved r²SCAN's formation energies of seven defects by up to 0.03 eV (about 1%) in a stack on Si that is 12 Å wide, and a Si vacancy's by 0.18 eV (about 5%) in one of 11 Å. The search for forms had one round unless the method says two, and it can miss a lower one, above all in a glass. After one round, a harder search put some charge over 0.1 eV lower in r²SCAN in 18 of 70 random defects, by 0.55 eV on average (19% of those formation energies) and up to 1.3. After two, a third round did so in 8 of 50 others, by 0.47 eV on average (23% of those formation energies) and up to 1.0. A state with fewer than two unpaired electrons had our DFT code's light search for lower electronic states, and its standard one lowered none of 180 such states. In 139 defects, VASP's r²SCAN levels on the same structures differed by 0.02 eV on average (0.8% of the first layer's HSE06 gap).", "notes": ["In HSE06 the search found a lower electronic state for charge +1, whose energy is given without a relaxation of its own.", "In r²SCAN the search found a lower electronic state for charge +1, whose energy is given without a relaxation of its own.", "A cell of twice the area moves HSE06's energy of charge +3 by +0.26 eV, so the values aren't converged to better than that.", "In a cell of twice the area, charge +3 relaxed to other bonds, which is part of its change there.", "A level within about 1 eV of an edge of amorphous InGaZnO₄ may be that of a carrier which the glass traps by itself, beside the defect.", "In HSE06 the valence band of amorphous Al₂O₃ reaches into the gap of amorphous InGaZnO₄, to 0.40 eV, so a level or a Fermi level under that lies in that band.", "At a level outside the gap of amorphous InGaZnO₄, one of the two charges would in time give its carrier to those bands. It stays at the defect here, since this thin cell's gap is wider or its own atoms hold it.", "In the cell of twice the area, the stack rearranged far from the defect in charge −1, so that gives no check."], "conventions": "Edges, levels and orbitals count from each functional's own valence edge of amorphous InGaZnO₄, where that layer comes nearest to the defect. A formation energy has the Fermi level there, and exchanges atoms with N₂ molecules. Atoms keep their numbers in the clean stack. The near atoms' places count from the defect's centre, with z across the layers. Each is at its periodic image nearest that, so a bond may cross the cell's edge. An IAO charge is an atom's charge in our DFT code's intrinsic atomic orbitals. A distortion includes any shift of whole layers against each other, which so small a cell can exaggerate.", "band_edges_eV": {"HSE06": {"amorphous InGaZnO₄": {"valence": 0.0, "conduction": 2.62}, "amorphous Al₂O₃": {"valence": 0.4, "conduction": 5.84}}, "HISS": {"amorphous InGaZnO₄": {"valence": 0.0, "conduction": 3.55}, "amorphous Al₂O₃": {"valence": 0.33, "conduction": 6.84}}, "TASK": {"amorphous InGaZnO₄": {"valence": 0.0, "conduction": 2.47}, "amorphous Al₂O₃": {"valence": 0.3, "conduction": 6.42}}, "r²SCAN": {"amorphous InGaZnO₄": {"valence": 0.0, "conduction": 1.51}, "amorphous Al₂O₃": {"valence": 0.37, "conduction": 4.74}}}, "lowest held charges as the Fermi level rises through the gap of amorphous InGaZnO₄": {"HSE06": ["+3", "+1", "0"], "HISS": ["+3", "+1", "0", "−1"], "TASK": ["+3", "+2", "+1", "0", "−1"]}, "charge_transition_levels": [{"charges": "+3/+2", "eV": {"HSE06": 2.22, "HISS": 3.08, "TASK": 0.62}, "against amorphous InGaZnO₄": {"in the gap": ["HSE06", "HISS", "TASK", "r²SCAN"]}, "in_HSE06": {"both_charges_can_be_the_lowest": false, "mass_weighted_distortion_angstrom_root_u": 22.2, "note": "The two charges differ in their bonds, so the distortion and any relaxation energy include that rebonding, which may have a barrier.", "from the edges of amorphous InGaZnO₄, eV": {"over_valence": 2.22, "under_conduction": 0.41}, "from the edges of amorphous Al₂O₃, eV": {"over_valence": 1.82, "under_conduction": 3.62}, "eV in a cell of twice the area": 1.94}}, {"charges": "+3/+1", "eV": {"HSE06": 2.02, "HISS": 2.69, "TASK": 0.85, "r²SCAN": 0.86}, "against amorphous InGaZnO₄": {"in the gap": ["HSE06", "HISS", "TASK", "r²SCAN"]}, "in_HSE06": {"both_charges_can_be_the_lowest": true, "mass_weighted_distortion_angstrom_root_u": 20.2, "note": "The two charges differ in their bonds, so the distortion and any relaxation energy include that rebonding, which may have a barrier.", "from the edges of amorphous InGaZnO₄, eV": {"over_valence": 2.02, "under_conduction": 0.6}, "from the edges of amorphous Al₂O₃, eV": {"over_valence": 1.62, "under_conduction": 3.81}, "eV in a cell of twice the area": 1.88}}, {"charges": "+2/+1", "eV": {"HSE06": 1.83, "HISS": 2.3, "TASK": 1.09}, "against amorphous InGaZnO₄": {"in the gap": ["HSE06", "HISS", "TASK", "r²SCAN"]}, "in_HSE06": {"both_charges_can_be_the_lowest": false, "mass_weighted_distortion_angstrom_root_u": 9.1, "note": "The two charges differ in their bonds, so the distortion and any relaxation energy include that rebonding, which may have a barrier.", "from the edges of amorphous InGaZnO₄, eV": {"over_valence": 1.83, "under_conduction": 0.8}, "from the edges of amorphous Al₂O₃, eV": {"over_valence": 1.43, "under_conduction": 4.01}, "at the fixed atoms of charge +1": {"vertical_level_eV": 0.19, "relaxation_energy_eV": 1.64}, "eV in a cell of twice the area": 1.83}}, {"charges": "+1/0", "eV": {"HSE06": 2.31, "HISS": 2.71, "TASK": 1.56, "r²SCAN": 1.42}, "against amorphous InGaZnO₄": {"in the gap": ["HSE06", "HISS", "TASK", "r²SCAN"]}, "in_HSE06": {"both_charges_can_be_the_lowest": true, "mass_weighted_distortion_angstrom_root_u": 9.3, "note": "The two charges differ in their bonds, so the distortion and any relaxation energy include that rebonding, which may have a barrier.", "from the edges of amorphous InGaZnO₄, eV": {"over_valence": 2.31, "under_conduction": 0.32}, "from the edges of amorphous Al₂O₃, eV": {"over_valence": 1.91, "under_conduction": 3.53}, "at the fixed atoms of charge 0": {"vertical_level_eV": 0.4, "relaxation_energy_eV": 1.91}, "eV in a cell of twice the area": 2.32}}, {"charges": "0/−1", "eV": {"HSE06": 2.63, "HISS": 3.06, "TASK": 2.11, "r²SCAN": 1.93}, "against amorphous InGaZnO₄": {"over the conduction edge": ["HSE06", "r²SCAN"], "in the gap": ["HISS", "TASK"]}, "in_HSE06": {"both_charges_can_be_the_lowest": true, "note": "The two charges differ in their bonds, so the distortion and any relaxation energy include that rebonding, which may have a barrier.", "from the edges of amorphous InGaZnO₄, eV": {"over_valence": 2.63, "under_conduction": 0.0}, "from the edges of amorphous Al₂O₃, eV": {"over_valence": 2.23, "under_conduction": 3.21}, "at the fixed atoms of charge −1": {"vertical_level_eV": 0.44, "relaxation_energy_eV": 2.18}}}], "U = E(q+1) + E(q−1) − 2E(q), in eV, by q": {"+2": {"HSE06": -0.39, "HISS": -0.78, "TASK": 0.47}, "+1": {"HSE06": 0.48, "HISS": 0.41, "TASK": 0.47, "r²SCAN": 0.42}, "0": {"HSE06": 0.32, "TASK": 0.55, "r²SCAN": 0.52}}, "charge_states": [{"charge": "+3", "formation_energy_eV": {"HSE06": -3.39, "HISS": -5.13}, "in_HSE06": {"net_spin_moment_mu_B": 0, "atoms": [{"atom": "N271", "bonds_angstrom": {"O84": 1.198, "O138": 1.251, "Ga14": 1.965}, "bond_angles_degrees": [116.4, 121.1, 122.5], "iao_charge": 0.39}, {"atom": "Ga3", "bonds_angstrom": {"O266": 1.782, "O268": 1.833, "O103": 1.875, "O74": 1.916}, "bond_angles_degrees": [87.6, 103.5, 107.7, 111.8, 113.0, 129.9], "iao_charge": 1.03, "iao_charge_in_the_clean_stack": 0.99}, {"atom": "O138", "bonds_angstrom": {"N271": 1.251}, "iao_charge": -0.43, "iao_charge_in_the_clean_stack": -0.88}, {"atom": "Ga6", "bonds_angstrom": {"O258": 1.827, "O224": 1.84, "O103": 1.863, "O85": 1.888}, "bond_angles_degrees": [100.1, 104.7, 105.1, 108.6, 116.5, 120.3], "iao_charge": 1.07, "iao_charge_in_the_clean_stack": 1.07}, {"atom": "O266", "bonds_angstrom": {"Ga3": 1.782, "Zn59": 1.914, "Zn47": 2.044}, "bond_angles_degrees": [96.2, 113.1, 127.6], "iao_charge": -1.11, "iao_charge_in_the_clean_stack": -1.01}, {"atom": "Ga7", "bonds_angstrom": {"O102": 1.847, "O119": 1.848, "O225": 1.85, "O117": 1.872}, "bond_angles_degrees": [91.1, 101.6, 104.3, 107.2, 121.9, 132.4], "iao_charge": 1.15, "iao_charge_in_the_clean_stack": 1.17}, {"atom": "O84", "bonds_angstrom": {"N271": 1.198}, "iao_charge": -0.28, "iao_charge_in_the_clean_stack": -0.89}, {"atom": "Ga13", "bonds_angstrom": {"O245": 1.814, "O129": 1.837, "O85": 1.858, "O95": 1.877}, "bond_angles_degrees": [99.6, 102.6, 103.6, 105.0, 111.7, 131.5], "iao_charge": 1.05, "iao_charge_in_the_clean_stack": 1.02}], "new_bonds_angstrom": {"Ga6–O258": 1.83, "Ga7–O117": 1.87, "Ga14–O115": 1.87, "Ga14–N271": 1.96, "Zn59–O224": 1.92, "Zn60–O126": 2.16, "O84–N271": 1.2, "O134–Al182": 1.85, "O138–N271": 1.25}, "broken_bonds_angstrom": {"Ga3–O138": 3.18, "Ga6–O266": 3.31, "Ga7–O84": 3.29, "Ga13–O258": 3.1, "Ga14–O84": 2.78, "Ga14–O138": 2.76, "In31–O117": 2.94, "Zn50–O224": 2.81, "Zn59–O84": 2.65, "Zn59–O241": 2.75, "Zn60–O129": 2.68, "O115–Al182": 2.78, "Al188–O229": 2.58}, "largest_move_of_a_host_atom_angstrom": {"within 5 Å": 1.27, "beyond": 0.96}, "localised_orbitals": [{"eV": 3.21, "spin": "both", "filling": 0.0, "share_on_the_near_atoms": 0.92, "largest_shares": {"N271": 0.4, "O84": 0.26, "O138": 0.19}}], "included_correction_for_periodic_images_eV": 0.4, "near_atoms_angstrom": {"O84": [0.36, -0.03, -0.48], "N271": [-0.48, 0.8, -0.25], "O138": [-1.14, 1.35, -1.16], "Ga14": [-0.9, 1.32, 1.59], "O62": [-0.59, -1.69, 1.9], "Zn59": [-1.24, -1.78, -1.66], "O266": [-2.59, -1.05, -0.51], "O112": [0.02, -2.86, -0.83], "Al182": [1.06, -1.42, 2.54], "O225": [1.34, 2.5, 1.42], "O113": [2.21, -0.1, 2.3], "O241": [0.4, -0.2, -3.21], "O102": [1.79, 2.1, -1.75], "O260": [-2.27, 0.31, 2.41], "Al179": [-0.3, -3.21, 0.88], "O115": [0.09, 1.11, 3.16], "Ga7": [2.44, 2.49, -0.07], "Ga2": [0.62, -2.89], "O264": [-1.69, 2.92, 1.29], "O119": [3.73, 1.23, 0.32], "Ga3": [-3.98, -0.05, -0.98], "O224": [-2.03, -1.31, -3.34], "Zn47": [-3.66, -2.48, 0.47], "O74": [-4.16, 1.86, -1.05], "O117": [2.47, 4.36, -0.1], "O268": [-5.01, -0.01, 0.54], "Ga6": [-3.75, -1.95, -3.48], "O103": [-4.86, -0.92, -2.39], "O85": [-3.62, -3.78, -3.04], "O258": [-4.07, -2.07, -5.27], "O245": [-1.71, 5.41, -4.3], "O129": [-4.42, 4.63, -3.82], "Ga13": [-3.41, -4.98, -4.45], "O95": [-3.6, -4.76, -6.3]}}, "change of HSE06's formation energy in a cell of twice the area, eV": 0.26, "higher_forms_without_the_electronic_search": {"r²SCAN": [{"eV_higher": 0.48, "net_spin_moment_mu_B": 0, "new_bonds_angstrom": {"Ga6–O258": 2.08, "Ga7–O83": 2.08, "Ga7–O117": 1.88, "Ga8–O130": 2.04, "Ga14–O268": 2.04, "In25–O134": 2.3, "Zn44–O104": 2.26, "O84–N271": 1.25, "Al146–O213": 1.86, "O225–N271": 1.26}, "broken_bonds_angstrom": {"Ga7–O84": 3.8, "In25–O225": 3.53, "In31–O117": 3.11, "In40–O130": 2.66, "Al146–O225": 3.07}}, {"eV_higher": 0.65, "net_spin_moment_mu_B": 0, "new_bonds_angstrom": {"Ga6–O258": 2.01, "Ga7–O83": 2.12, "Ga7–O117": 1.98, "Ga14–O268": 1.97, "Zn44–O104": 2.17, "Zn59–O224": 2.03, "O84–N271": 1.11}, "broken_bonds_angstrom": {"Ga7–O84": 3.36, "Ga14–O84": 3.4, "Zn59–O84": 3.06}}, {"eV_higher": 0.79, "net_spin_moment_mu_B": 0, "new_bonds_angstrom": {"Ga6–O258": 2.06, "Ga7–O83": 2.21, "Ga7–O117": 1.96, "Ga14–O268": 1.96, "Zn44–O104": 2.11, "O62–N271": 1.37, "O84–N271": 1.18, "Al182–O196": 1.96, "Al182–N271": 2.24}, "broken_bonds_angstrom": {"Ga7–O84": 3.72, "Ga14–O84": 3.23, "Zn44–O264": 2.5, "O62–Al182": 3.07}}, {"eV_higher": 0.86, "net_spin_moment_mu_B": 0, "new_bonds_angstrom": {"Ga6–O258": 2.02, "Ga7–O83": 2.11, "Ga7–O117": 1.98, "Ga14–O268": 1.97, "Zn44–O104": 2.16, "Zn59–O224": 2.06, "O84–N271": 1.11}, "broken_bonds_angstrom": {"Ga7–O84": 3.24, "Ga14–O84": 3.51, "Zn59–O84": 2.9}}, {"eV_higher": 0.92, "net_spin_moment_mu_B": 0, "new_bonds_angstrom": {"Ga6–O258": 2.04, "Ga7–O83": 2.15, "Ga7–O117": 1.98, "Zn44–O104": 2.26, "Zn59–O224": 2.12, "O62–N271": 1.31, "O84–N271": 1.23, "Al182–O196": 1.87}, "broken_bonds_angstrom": {"Ga7–O84": 3.53, "Zn59–O84": 3.25, "O62–Al182": 3.09}}, {"eV_higher": 0.95, "net_spin_moment_mu_B": 0, "new_bonds_angstrom": {"Ga6–O258": 2.01, "Ga7–O83": 2.1, "Ga7–O117": 1.97, "Ga14–O268": 1.96, "Zn44–O104": 2.16, "Zn59–O224": 2.03, "O84–N271": 1.1}, "broken_bonds_angstrom": {"Ga7–O84": 3.16, "Ga14–O84": 3.66, "Zn59–O84": 3.29}}, {"eV_higher": 1.06, "net_spin_moment_mu_B": 0, "new_bonds_angstrom": {"Ga6–O258": 2.02, "Ga7–O83": 2.07, "Ga7–O117": 1.96, "Ga8–O130": 2.24, "Ga14–O268": 1.97, "Zn44–O104": 2.16, "Zn59–O224": 2.05, "O84–N271": 1.1}, "broken_bonds_angstrom": {"Ga7–O84": 3.46, "Ga14–O84": 3.79, "Zn59–O84": 2.9}}, {"eV_higher": 1.92, "net_spin_moment_mu_B": 0, "new_bonds_angstrom": {"Ga6–O258": 2.08, "Ga7–O117": 1.9, "Zn44–O104": 2.07, "Zn59–O224": 2.18, "O84–N271": 1.19, "O98–Al182": 1.96, "O113–N271": 1.33, "Al146–O213": 2.2, "Al169–O268": 1.94, "Al182–N271": 1.98}, "broken_bonds_angstrom": {"Ga7–O84": 2.97, "Ga14–O84": 3.38, "In31–O117": 2.81, "In38–O138": 2.68, "Zn44–O264": 2.59, "Zn59–O84": 3.37, "O113–Al182": 2.68}}]}}, {"charge": "+2", "formation_energy_eV": {"HSE06": -1.17, "HISS": -2.05, "r²SCAN": 0.38}, "in_HSE06": {"atoms": [{"atom": "N271", "bonds_angstrom": {"O84": 1.132, "Ga14": 2.217}, "bond_angles_degrees": [132.0], "iao_charge": 0.14}, {"atom": "O84", "bonds_angstrom": {"N271": 1.132}, "iao_charge": 0.03, "iao_charge_in_the_clean_stack": -0.89}, {"atom": "Ga7", "bonds_angstrom": {"O225": 1.834, "O102": 1.914, "O117": 1.953, "O119": 1.975, "O83": 2.1}, "iao_charge": 1.13, "iao_charge_in_the_clean_stack": 1.17}, {"atom": "Ga14", "bonds_angstrom": {"O264": 1.805, "O260": 1.856, "O268": 1.944, "O138": 2.016, "N271": 2.217}, "iao_charge": 1.06, "iao_charge_in_the_clean_stack": 1.07}, {"atom": "Zn59", "bonds_angstrom": {"O112": 1.891, "O266": 1.942, "O241": 2.149, "O224": 2.215}, "bond_angles_degrees": [75.6, 76.8, 110.7, 113.8, 132.7, 145.8], "iao_charge": 1.51, "iao_charge_in_the_clean_stack": 1.52}], "new_bonds_angstrom": {"Ga6–O258": 2.08, "Ga7–O83": 2.1, "Ga7–O117": 1.95, "Ga8–O130": 2.24, "Ga14–O268": 1.94, "Ga14–N271": 2.22, "Zn44–O104": 2.29, "Zn59–O224": 2.21, "O84–N271": 1.13}, "broken_bonds_angstrom": {"Ga7–O84": 2.97, "Ga14–O84": 3.09, "Zn59–O84": 3.11}, "largest_move_of_a_host_atom_angstrom": {"within 5 Å": 1.27, "beyond": 0.34}, "hirshfeld_spins": {"N271": 0.46, "O84": 0.38}, "hyperfine_couplings_MHz": [{"atom": "O84", "isotope": "O-17", "isotropic": -30.5, "principal_values": [-178.2, 43.2, 43.4]}, {"atom": "Ga14", "isotope": "Ga-69", "isotropic": 108.2, "principal_values": [92.3, 93.4, 138.9]}, {"atom": "N271", "isotope": "N-14", "isotropic": 15.5, "principal_values": [-14.9, -14.8, 76.3]}, {"atom": "O260", "isotope": "O-17", "isotropic": -7.3, "principal_values": [-14.2, -3.9, -3.9]}], "localised_orbitals": [{"eV": -0.43, "spin": "up", "share_on_the_near_atoms": 0.58, "largest_shares": {"N271": 0.26, "O84": 0.19}}, {"eV": 2.8, "spin": "up", "filling": 0.0, "share_on_the_near_atoms": 0.91, "largest_shares": {"N271": 0.49, "O84": 0.31}}, {"eV": 3.01, "spin": "down", "filling": 0.0, "share_on_the_near_atoms": 0.74, "largest_shares": {"N271": 0.31, "O84": 0.24, "Ga14": 0.06}}, {"eV": 3.21, "spin": "down", "filling": 0.0, "share_on_the_near_atoms": 0.94, "largest_shares": {"N271": 0.51, "O84": 0.32}}], "included_correction_for_periodic_images_eV": 0.24, "near_atoms_angstrom": {"N271": [-0.26, -0.04, 0.1], "O84": [0.82, 0.29, 0.04], "Ga14": [-2.11, 1.02], "Zn59": [-0.86, -1.6, -1.77], "O62": [-0.46, -1.69, 1.95], "O138": [-2.02, 1.11, -1.28], "O112": [0.18, -2.8, -0.75], "O241": [0.39, -0.24, -2.87], "Al182": [0.7, -0.85, 3.06], "O260": [-2.21, 0.25, 2.42], "O113": [2.24, -0.11, 2.42], "O102": [1.94, 2.14, -1.68], "O266": [-2.73, -1.52, -1.23], "Al179": [-0.18, -3.22, 0.95], "O225": [1.59, 2.63, 1.49], "O115": [0.31, 0.92, 3.35], "Ga2": [2.04, 0.63, -2.79], "O264": [-1.91, 2.8, 0.99], "Ga7": [2.69, 2.59, 0.03], "O268": [-3.89, 0.28, 0.51], "O119": [3.86, 1.02, 0.26], "O224": [-1.94, -1.27, -3.68], "O117": [2.3, 4.49, -0.26], "O83": [4.46, 3.42, 0.8]}}, "change of HSE06's formation energy in a cell of twice the area, eV": -0.02, "higher_forms_without_the_electronic_search": {"r²SCAN": [{"eV_higher": 0.06, "new_bonds_angstrom": {"Ga6–O258": 2.06, "Ga7–O83": 2.08, "Ga7–O117": 1.96, "Ga8–O130": 2.2, "Ga14–O268": 1.99, "Ga14–N271": 2.2, "Zn44–O104": 2.26, "Zn59–O224": 2.14, "O84–N271": 1.14}, "broken_bonds_angstrom": {"Ga7–O84": 3.25, "Ga14–O84": 3.08, "Zn59–O84": 2.8}}, {"eV_higher": 0.2, "new_bonds_angstrom": {"Ga6–O258": 2.07, "Ga7–O83": 2.07, "Ga7–O117": 1.97, "Ga8–O130": 2.25, "Ga14–N271": 2.12, "Zn59–O224": 2.15, "O84–N271": 1.15}, "broken_bonds_angstrom": {"Ga7–O84": 2.96, "Zn59–O84": 3.15}}, {"eV_higher": 0.32, "new_bonds_angstrom": {"Ga6–O258": 2.07, "Ga7–O83": 2.09, "Ga7–O117": 1.97, "Ga8–O130": 2.2, "Ga14–O268": 1.98, "Zn44–O104": 2.22, "Zn59–O224": 2.19, "O84–N271": 1.15}, "broken_bonds_angstrom": {"Ga7–O84": 3.7, "Ga14–O84": 2.45, "Zn59–O84": 2.63}}, {"eV_higher": 0.44, "new_bonds_angstrom": {"Ga6–O258": 2.15, "Ga7–O83": 2.1, "Ga7–O117": 1.99, "O62–N271": 1.38, "O84–N271": 1.32, "Al182–O196": 2.06, "Al182–N271": 2.11}, "broken_bonds_angstrom": {"Ga7–O84": 3.76, "Zn59–O84": 2.54, "O62–Al182": 2.93}}, {"eV_higher": 0.51, "new_bonds_angstrom": {"Ga6–O258": 2.06, "Ga7–O83": 2.07, "Ga7–O117": 1.97, "Ga8–O130": 2.26, "Zn59–O224": 2.09, "O84–N271": 1.16}, "broken_bonds_angstrom": {"Ga7–O84": 3.07, "Zn59–O84": 3.31}}, {"eV_higher": 0.71, "new_bonds_angstrom": {"Ga6–O258": 2.08, "Ga7–O83": 2.05, "Ga7–O117": 1.97, "Ga8–O130": 2.26, "Ga14–O115": 1.91, "Ga14–N271": 1.98, "Zn59–O224": 2.06, "O84–N271": 1.16, "O134–Al182": 1.85}, "broken_bonds_angstrom": {"Ga7–O84": 3.4, "Ga14–O84": 2.83, "Ga14–O138": 2.9, "Zn59–O84": 2.72, "O115–Al182": 2.85, "Al188–O229": 2.56}}]}}, {"charge": "+1", "formation_energy_eV": {"HSE06": 0.66, "HISS": 0.26, "r²SCAN": 1.37}, "in_HSE06": {"net_spin_moment_mu_B": 0, "atoms": [{"atom": "N271", "bonds_angstrom": {"O84": 1.19, "Ga14": 1.96, "Zn59": 2.069}, "bond_angles_degrees": [113.8, 116.7, 126.7], "iao_charge": -0.18}, {"atom": "Ga7", "bonds_angstrom": {"O225": 1.837, "O102": 1.909, "O119": 1.94, "O117": 1.983, "O83": 2.098}, "iao_charge": 1.13, "iao_charge_in_the_clean_stack": 1.17}, {"atom": "O84", "bonds_angstrom": {"N271": 1.19}, "iao_charge": -0.15, "iao_charge_in_the_clean_stack": -0.89}, {"atom": "Ga14", "bonds_angstrom": {"O264": 1.808, "O260": 1.883, "N271": 1.96, "O138": 1.986}, "bond_angles_degrees": [81.1, 93.8, 103.6, 112.8, 127.7, 137.5], "iao_charge": 1.04, "iao_charge_in_the_clean_stack": 1.07}, {"atom": "Zn59", "bonds_angstrom": {"O112": 1.893, "O266": 1.958, "N271": 2.069, "O241": 2.142}, "bond_angles_degrees": [86.3, 98.0, 107.1, 112.4, 116.1, 127.1], "iao_charge": 1.51, "iao_charge_in_the_clean_stack": 1.52}], "new_bonds_angstrom": {"Ga6–O258": 2.22, "Ga7–O83": 2.1, "Ga7–O117": 1.98, "Ga8–O130": 2.28, "Ga14–N271": 1.96, "Zn59–N271": 2.07, "O84–N271": 1.19}, "broken_bonds_angstrom": {"Ga7–O84": 2.74, "Ga14–O84": 2.84, "Zn59–O84": 2.81}, "largest_move_of_a_host_atom_angstrom": {"within 5 Å": 1.25, "beyond": 0.3}, "localised_orbitals": [{"eV": 0.67, "spin": "down", "share_on_the_near_atoms": 0.94, "largest_shares": {"N271": 0.34, "Ga14": 0.07, "Zn59": 0.06}}, {"eV": 0.68, "spin": "up", "share_on_the_near_atoms": 0.92, "largest_shares": {"N271": 0.33, "Ga14": 0.07, "Zn59": 0.05}}, {"eV": 3.67, "spin": "down", "filling": 0.0, "share_on_the_near_atoms": 0.92, "largest_shares": {"N271": 0.44, "O84": 0.34}}, {"eV": 3.7, "spin": "up", "filling": 0.0, "share_on_the_near_atoms": 0.95, "largest_shares": {"N271": 0.46, "O84": 0.34}}], "included_correction_for_periodic_images_eV": 0.06, "near_atoms_angstrom": {"N271": [0.0, 0.03, -0.03], "O84": [1.17, 0.29, -0.06], "Ga14": [-1.42, 1.12, 0.77], "Zn59": [-0.67, -1.36, -1.4], "O138": [-2.03, 1.15, -1.12], "O62": [-0.45, -1.71, 1.94], "O241": [0.39, -0.22, -2.87], "O112": [0.22, -2.88, -0.71], "O260": [-2.25, 0.28, 2.23], "O266": [-2.62, -1.48, -1.19], "Al182": [0.68, -0.84, 3.05], "O113": [2.24, -0.11, 2.5], "O102": [1.97, 2.17, -1.68], "O115": [0.24, 0.94, 3.26], "Al179": [-0.16, -3.27, 0.97], "O225": [1.55, 2.66, 1.52], "Ga2": [2.06, 0.63, -2.74], "O264": [-1.76, 2.87, 1.03], "Ga7": [2.65, 2.58, 0.05], "O119": [3.77, 1.03, 0.34], "O117": [2.29, 4.51, -0.23], "O83": [4.45, 3.4, 0.77]}}, "change of HSE06's formation energy in a cell of twice the area, eV": -0.02, "higher_forms_without_the_electronic_search": {"HSE06": [{"eV_higher": 0.08, "new_bonds_angstrom": {"Ga6–O258": 2.21, "Ga7–O83": 2.1, "Ga7–O117": 1.98, "Ga8–O130": 2.29, "Ga14–N271": 1.94, "Zn59–N271": 2.24, "O84–N271": 1.21}, "broken_bonds_angstrom": {"Ga7–O84": 2.77, "Ga14–O84": 2.95, "Zn59–O84": 2.81}}], "r²SCAN": [{"eV_higher": 0.04, "net_spin_moment_mu_B": 0, "new_bonds_angstrom": {"Ga6–O258": 2.18, "Ga7–O83": 2.09, "Ga7–O117": 1.99, "Ga8–O130": 2.21, "Ga14–N271": 1.96, "Zn59–N271": 2.06, "O84–N271": 1.2}, "broken_bonds_angstrom": {"Ga7–O84": 2.74, "Ga14–O84": 2.84, "Zn59–O84": 2.81}}, {"eV_higher": 0.04, "new_bonds_angstrom": {"Ga6–O258": 2.17, "Ga7–O83": 2.08, "Ga7–O117": 1.99, "Ga8–O130": 2.21, "Ga14–N271": 1.94, "Zn59–N271": 2.2, "O84–N271": 1.22}, "broken_bonds_angstrom": {"Ga7–O84": 2.77, "Ga14–O84": 2.95, "Zn59–O84": 2.81}}, {"eV_higher": 0.11, "new_bonds_angstrom": {"Ga6–O258": 2.15, "Ga7–O83": 2.2, "Ga7–O117": 1.96, "Ga8–O130": 2.17, "Ga14–O268": 1.95, "Ga14–N271": 1.97, "Zn59–N271": 2.1, "O84–N271": 1.22}, "broken_bonds_angstrom": {"Ga7–O84": 2.91, "Ga12–O268": 2.56, "Ga14–O84": 2.95, "Zn59–O84": 2.84}}, {"eV_higher": 0.26, "net_spin_moment_mu_B": 0, "new_bonds_angstrom": {"Ga6–O258": 2.21, "Ga7–O83": 2.09, "Ga7–O117": 1.98, "Ga8–O130": 2.23, "Ga14–O115": 1.96, "Ga14–N271": 1.98, "Zn59–N271": 2.06, "O84–N271": 1.21, "O134–Al182": 1.87}, "broken_bonds_angstrom": {"Ga7–O84": 2.72, "Ga14–O84": 2.74, "Ga14–O138": 2.95, "In31–O117": 2.61, "Zn59–O84": 2.74, "O115–Al182": 2.8}}, {"eV_higher": 0.3, "new_bonds_angstrom": {"Ga6–O258": 2.19, "Ga7–O83": 2.09, "Ga7–O117": 1.98, "Ga8–O130": 2.21, "Zn59–N271": 2.14, "O84–N271": 1.26}, "broken_bonds_angstrom": {"Ga7–O84": 3.03, "Zn59–O84": 3.02}}, {"net_spin_moment_mu_B": 0, "new_bonds_angstrom": {"Ga6–O258": 2.13, "Ga7–O83": 2.09, "Ga7–O117": 1.98, "Ga8–O130": 2.26, "Ga14–N271": 1.99, "Zn59–O224": 2.24, "O84–N271": 1.21, "Al182–N271": 2.14}, "broken_bonds_angstrom": {"Ga7–O84": 3.24, "Ga14–O84": 2.79, "Zn59–O84": 2.72}}, {"eV_higher": 0.44, "new_bonds_angstrom": {"Ga6–O258": 2.16, "Ga7–O83": 2.09, "Ga8–O130": 2.22, "O84–N271": 1.28}, "broken_bonds_angstrom": {"Ga7–O84": 3.7}}, {"eV_higher": 0.82, "net_spin_moment_mu_B": 0, "new_bonds_angstrom": {"Ga7–O83": 2.11, "Ga7–O117": 1.98, "Ga8–O130": 2.26, "In25–O134": 2.4, "O62–N271": 1.45, "O84–N271": 1.41, "Al182–N271": 1.85}, "broken_bonds_angstrom": {"Ga7–O84": 3.88, "O62–Al182": 2.66}}, {"eV_higher": 0.98, "net_spin_moment_mu_B": 0, "new_bonds_angstrom": {"Ga2–N271": 2.22, "Ga6–O258": 2.04, "Ga7–O83": 2.03, "Ga7–O117": 1.95, "Ga8–O130": 2.21, "Ga14–N271": 2.1, "Zn59–O224": 2.13, "O84–Al182": 2.17, "O84–N271": 1.21}, "broken_bonds_angstrom": {"Ga2–O72": 3.31, "Ga7–O84": 3.54, "Ga14–O84": 2.85, "Zn41–O132": 2.55, "Zn59–O84": 3.56}}, {"eV_higher": 1.04, "net_spin_moment_mu_B": 0, "new_bonds_angstrom": {"Ga2–N271": 2.01, "Ga6–O258": 2.07, "Ga7–O83": 2.1, "Ga7–O117": 1.97, "Ga8–O130": 2.21, "Zn59–O224": 2.28, "O84–N271": 1.23}, "broken_bonds_angstrom": {"Ga2–O72": 3.29, "Ga7–O84": 3.64, "Zn59–O84": 2.51}}, {"eV_higher": 1.09, "net_spin_moment_mu_B": 0, "new_bonds_angstrom": {"Ga6–O258": 2.17, "Ga7–O117": 1.97, "Ga7–N271": 2.14, "O84–N271": 1.24}, "broken_bonds_angstrom": {"Ga7–O84": 3.09, "In31–O117": 2.85}}, {"eV_higher": 1.17, "net_spin_moment_mu_B": 0, "new_bonds_angstrom": {"Ga6–O258": 2.13, "Ga7–O83": 2.09, "Ga7–O117": 1.99, "Ga8–O130": 2.24, "Zn59–O224": 2.23, "O84–N271": 1.25, "Al182–N271": 2.03}, "broken_bonds_angstrom": {"Ga7–O84": 3.1, "Zn59–O84": 3.03}}]}}, {"charge": "0", "formation_energy_eV": {"HSE06": 2.97, "HISS": 2.97, "r²SCAN": 2.79}, "in_HSE06": {"atoms": [{"atom": "N271", "bonds_angstrom": {"O84": 1.313, "Ga14": 1.888, "Zn59": 2.005}, "bond_angles_degrees": [112.6, 116.6, 125.6], "iao_charge": -0.43}, {"atom": "O84", "bonds_angstrom": {"N271": 1.313, "Ga2": 1.924}, "bond_angles_degrees": [115.0], "iao_charge": -0.39, "iao_charge_in_the_clean_stack": -0.89}, {"atom": "Ga2", "bonds_angstrom": {"O90": 1.811, "O241": 1.863, "O102": 1.865, "O84": 1.924}, "bond_angles_degrees": [87.4, 98.2, 113.5, 113.5, 117.8, 123.7], "iao_charge": 1.09, "iao_charge_in_the_clean_stack": 1.06}, {"atom": "O72", "bonds_angstrom": {"Ga1": 1.815, "In39": 2.183, "In21": 2.316}, "bond_angles_degrees": [112.4, 118.7, 127.9], "iao_charge": -0.82, "iao_charge_in_the_clean_stack": -0.8}, {"atom": "Ga7", "bonds_angstrom": {"O225": 1.839, "O102": 1.927, "O119": 1.962, "O117": 1.973, "O83": 2.096}, "iao_charge": 1.13, "iao_charge_in_the_clean_stack": 1.17}, {"atom": "Ga14", "bonds_angstrom": {"O264": 1.817, "N271": 1.888, "O260": 1.922, "O138": 2.022}, "bond_angles_degrees": [85.3, 92.4, 101.3, 112.0, 124.3, 141.0], "iao_charge": 1.04, "iao_charge_in_the_clean_stack": 1.07}, {"atom": "Zn59", "bonds_angstrom": {"O112": 1.91, "O266": 1.96, "N271": 2.005, "O241": 2.146}, "bond_angles_degrees": [85.6, 100.9, 111.8, 113.4, 114.5, 123.8], "iao_charge": 1.51, "iao_charge_in_the_clean_stack": 1.52}], "new_bonds_angstrom": {"Ga2–O84": 1.92, "Ga6–O258": 2.19, "Ga7–O83": 2.1, "Ga7–O117": 1.97, "Ga8–O130": 2.2, "Ga14–N271": 1.89, "In21–O72": 2.32, "Zn59–N271": 2.01, "O84–N271": 1.31}, "broken_bonds_angstrom": {"Ga2–O72": 3.41, "Ga7–O84": 2.65, "Ga14–O84": 2.86, "Zn59–O84": 2.85}, "largest_move_of_a_host_atom_angstrom": {"within 5 Å": 1.24, "beyond": 0.61}, "hirshfeld_spins": {"N271": 0.6, "O84": 0.26}, "hyperfine_couplings_MHz": [{"atom": "O84", "isotope": "O-17", "isotropic": -40.2, "principal_values": [-135.5, 5.6, 9.3]}, {"atom": "Ga14", "isotope": "Ga-69", "isotropic": -115.2, "principal_values": [-124.9, -120.2, -100.4]}, {"atom": "N271", "isotope": "N-14", "isotropic": 41.3, "principal_values": [3.3, 6.4, 114.0]}, {"atom": "O138", "isotope": "O-17", "isotropic": -23.2, "principal_values": [-33.1, -18.2, -18.2]}], "localised_orbitals": [{"eV": 0.63, "spin": "up", "share_on_the_near_atoms": 0.92, "largest_shares": {"Zn59": 0.08, "Ga14": 0.06}}, {"eV": 0.95, "spin": "down", "share_on_the_near_atoms": 0.93, "largest_shares": {"O84": 0.28, "Zn59": 0.08, "Ga14": 0.07}}, {"eV": 0.96, "spin": "up", "share_on_the_near_atoms": 0.93, "largest_shares": {"N271": 0.47, "O84": 0.31}}, {"eV": 4.63, "spin": "down", "filling": 0.0, "share_on_the_near_atoms": 0.54, "largest_shares": {"N271": 0.31, "O84": 0.12}}], "included_correction_for_periodic_images_eV": -0.01, "near_atoms_angstrom": {"N271": [0.0, 0.0, 0.0], "O84": [1.26, 0.34, -0.14], "Ga14": [-1.35, 1.1], "Zn59": [-0.72, -1.36, -1.29], "O138": [-2.09, 1.15, -1.16], "O62": [-0.47, -1.81, 2.01], "Ga2": [1.89, 0.37, -1.96], "O241": [-0.26, -2.79], "O112": [0.2, -2.93, -0.7], "O260": [-2.24, 0.26, 2.21], "Al182": [0.69, -0.87, 3.01], "O266": [-2.67, -1.48, -1.2], "O113": [2.25, -0.13, 2.51], "O115": [0.24, 0.9, 3.27], "O225": [1.54, 2.66, 1.53], "Al179": [-0.18, -3.31, 0.99], "O264": [-1.75, 2.84, 1.01], "O102": [2.09, 2.21, -1.77], "Ga7": [2.62, 2.6, 0.04], "O119": [3.75, 1.03, 0.32], "O90": [3.41, -0.47, -2.51], "In39": [1.48, 3.5, -3.3], "O117": [2.25, 4.53, -0.2], "O83": [4.41, 3.4, 0.76], "O72": [2.13, 2.13, -4.87], "In21": [0.82, 1.02, -6.42], "Ga1": [3.9, 2.04, -5.26]}}, "change of HSE06's formation energy in a cell of twice the area, eV": 0.0, "higher_forms_without_the_electronic_search": {"r²SCAN": [{"eV_higher": 0.22, "new_bonds_angstrom": {"Ga2–O84": 1.96, "Ga6–O258": 2.22, "Ga7–O117": 1.93, "Ga14–O115": 1.96, "Ga14–N271": 1.9, "O84–N271": 1.34, "O134–Al182": 1.88}, "broken_bonds_angstrom": {"Ga2–O72": 3.21, "Ga7–O84": 2.39, "Ga14–O84": 2.79, "Ga14–O138": 3.09, "In31–O117": 2.88, "Zn59–O84": 2.82, "O115–Al182": 2.74}}, {"eV_higher": 0.26, "new_bonds_angstrom": {"Ga7–O83": 2.09, "Ga8–O130": 2.22, "Ga14–N271": 1.89, "Zn59–N271": 1.98, "O84–Al182": 1.92, "O84–N271": 1.31}, "broken_bonds_angstrom": {"Ga7–O84": 3.48, "Ga14–O84": 2.81, "Zn59–O84": 2.8}}, {"eV_higher": 0.32, "new_bonds_angstrom": {"Ga7–O83": 2.16, "Ga7–O117": 1.98, "Ga14–O115": 1.98, "Ga14–N271": 1.88, "Zn59–N271": 1.96, "O84–Al182": 1.91, "O84–N271": 1.32, "O134–Al182": 1.99}, "broken_bonds_angstrom": {"Ga7–O84": 3.55, "Ga14–O84": 2.68, "In31–O117": 2.73, "Zn59–O84": 2.72, "O115–Al182": 2.51}}, {"eV_higher": 0.4, "new_bonds_angstrom": {"Ga2–N271": 1.93, "Ga6–O258": 2.15, "Ga7–O117": 1.97, "Ga7–N271": 2.06, "In21–O72": 2.28, "O84–N271": 1.34}, "broken_bonds_angstrom": {"Ga2–O72": 3.45, "Ga7–O84": 3.19, "In31–O117": 2.73}}, {"eV_higher": 0.71, "new_bonds_angstrom": {"Ga6–O258": 2.2, "Ga7–O117": 2.05, "Ga7–N271": 2.11, "Ga14–N271": 1.93, "O84–N271": 1.32, "Al146–O213": 2.07}, "broken_bonds_angstrom": {"Ga7–O84": 2.79, "Ga14–O84": 2.83, "In31–O117": 2.83, "Zn59–O84": 3.35}}, {"new_bonds_angstrom": {"Ga7–N271": 2.01, "O84–N271": 1.37, "Al146–O213": 2.15, "Al182–N271": 2.14}, "broken_bonds_angstrom": {"Ga7–O84": 2.69}}, {"eV_higher": 1.68, "new_bonds_angstrom": {"In39–O117": 2.47, "O134–N271": 1.42, "Al149–N271": 1.89, "Al182–N271": 1.97}, "broken_bonds_angstrom": {"In39–O72": 3.09, "O134–Al149": 2.46}}, {"eV_higher": 2.05, "new_bonds_angstrom": {"In25–O134": 2.24, "In39–O117": 2.44, "O134–N271": 1.37, "Al149–N271": 1.91, "Al179–N271": 1.95}, "broken_bonds_angstrom": {"In25–O229": 2.99, "In39–O72": 3.03, "O134–Al149": 2.66, "O134–Al179": 2.44}}, {"eV_higher": 2.2, "new_bonds_angstrom": {"Ga7–O117": 2.09, "Ga14–N271": 2.12, "In25–O204": 2.48, "In39–O117": 2.35, "O62–N271": 1.38, "Al182–N271": 1.9}, "broken_bonds_angstrom": {"In25–O117": 2.62, "In31–O117": 2.93, "In39–O72": 3.12, "Zn59–O266": 3.2, "O62–Al182": 2.61}}]}}, {"charge": "−1", "formation_energy_eV": {"HSE06": 5.59, "HISS": 6.03, "r²SCAN": 4.72}, "in_HSE06": {"net_spin_moment_mu_B": 0, "atoms": [{"atom": "N271", "bonds_angstrom": {"O84": 1.459, "Ga14": 1.902, "Zn59": 2.047, "Al182": 2.123}, "bond_angles_degrees": [96.2, 104.0, 108.3, 111.6, 111.6, 124.8], "iao_charge": -0.65}, {"atom": "Ga2", "bonds_angstrom": {"O90": 1.818, "O241": 1.831, "O102": 1.868, "O84": 1.907}, "bond_angles_degrees": [85.1, 105.4, 111.9, 115.8, 116.1, 117.9], "iao_charge": 1.08, "iao_charge_in_the_clean_stack": 1.06}, {"atom": "O72", "bonds_angstrom": {"Ga1": 1.816, "In39": 2.235, "In21": 2.336, "In37": 2.471}, "bond_angles_degrees": [86.6, 88.1, 93.0, 114.0, 117.8, 128.2], "iao_charge": -0.82, "iao_charge_in_the_clean_stack": -0.8}, {"atom": "Ga14", "bonds_angstrom": {"O264": 1.84, "N271": 1.902, "O115": 1.968, "O260": 2.014}, "bond_angles_degrees": [82.0, 95.2, 99.9, 109.6, 110.8, 142.9], "iao_charge": 1.01, "iao_charge_in_the_clean_stack": 1.07}, {"atom": "O84", "bonds_angstrom": {"N271": 1.459, "Ga2": 1.907, "Ga7": 2.122}, "bond_angles_degrees": [90.8, 125.0, 130.5], "iao_charge": -0.51, "iao_charge_in_the_clean_stack": -0.89}, {"atom": "O138", "bonds_angstrom": {"Ga3": 1.922, "Zn44": 1.982, "In38": 2.109}, "bond_angles_degrees": [92.8, 102.6, 118.1], "iao_charge": -0.98, "iao_charge_in_the_clean_stack": -0.88}, {"atom": "In31", "bonds_angstrom": {"O130": 1.991, "O112": 2.027, "O70": 2.051, "O206": 2.163}, "bond_angles_degrees": [85.4, 96.0, 99.1, 102.1, 115.1, 144.7], "iao_charge": 1.25, "iao_charge_in_the_clean_stack": 1.25}, {"atom": "O117", "bonds_angstrom": {"Ga8": 1.861, "Ga7": 1.934, "In25": 2.198}, "bond_angles_degrees": [97.8, 109.1, 114.5], "iao_charge": -0.8, "iao_charge_in_the_clean_stack": -0.82}], "new_bonds_angstrom": {"Ga2–O84": 1.91, "Ga7–O117": 1.93, "Ga14–O115": 1.97, "Ga14–N271": 1.9, "In21–O72": 2.34, "In37–O72": 2.47, "Zn59–N271": 2.05, "O84–N271": 1.46, "O134–Al182": 1.94, "Al182–N271": 2.12}, "broken_bonds_angstrom": {"Ga2–O72": 3.5, "Ga14–O84": 2.79, "Ga14–O138": 3.11, "In31–O117": 3.19, "Zn59–O84": 2.79, "O115–Al182": 2.6}, "largest_move_of_a_host_atom_angstrom": {"within 5 Å": 1.22, "beyond": 0.69}, "localised_orbitals": [{"eV": 0.77, "spin": "both", "share_on_the_near_atoms": 0.89, "largest_shares": {"O84": 0.23, "Ga14": 0.07, "O112": 0.07}}, {"eV": 0.96, "spin": "both", "share_on_the_near_atoms": 0.89, "largest_shares": {"N271": 0.37, "O84": 0.26, "Zn59": 0.06}}], "included_correction_for_periodic_images_eV": 0.01, "near_atoms_angstrom": {"N271": [0.4, -0.24, 0.57], "Zn59": [-0.7, -1.04, -0.96], "O84": [1.56, -0.1], "Ga14": [-0.65, 1.09, 1.43], "O138": [-1.89, 0.97, -1.41], "Ga2": [1.87, 0.32, -1.98], "O241": [0.33, -0.36, -2.72], "Al182": [0.96, -1.27, 2.33], "O112": [-0.06, -2.89, -0.71], "O62": [-0.7, -1.99, 2.11], "O266": [-2.64, -1.52, -1.06], "O260": [-2.19, 0.22, 2.39], "O264": [-1.51, 2.69, 1.15], "O225": [1.45, 2.49, 1.61], "Ga7": [2.39, 2.29, 0.03], "O115": [0.15, 1.03, 3.23], "O102": [1.95, 2.18, -1.84], "O113": [2.34, -0.11, 2.55], "Al179": [-3.35, 0.97], "Zn44": [-2.48, 2.72, -0.71], "Ga3": [-3.62, 0.17, -1.13], "In38": [-1.63, 0.78, -3.5], "O90": [3.45, -0.4, -2.53], "In31": [1.18, -4.27, -1.53], "O130": [2.91, -3.64, -0.76], "O117": [2.47, 4.23, -0.03], "In39": [1.44, 3.54, -3.29], "O206": [1.51, -3.46, -3.51], "In25": [1.39, 4.62, 1.85], "O70": [0.25, 5.18, -2.5], "O72": [2.13, 2.19, -4.93], "Ga8": [4.19, 4.93, 0.1], "In21": [0.82, -6.46], "Ga1": [3.91, 2.04, -5.21], "In37": [1.92, 4.11, -6.48]}}, "higher_forms_without_the_electronic_search": {"HSE06": [{"eV_higher": 0.18, "net_spin_moment_mu_B": 0, "new_bonds_angstrom": {"Ga2–O84": 1.89, "Ga7–O117": 1.95, "Ga14–N271": 1.9, "In21–O72": 2.31, "In37–O72": 2.48, "Zn59–N271": 2.07, "O84–N271": 1.45, "Al182–N271": 2.14}, "broken_bonds_angstrom": {"Ga2–O72": 3.53, "Ga14–O84": 2.78, "In31–O117": 2.91, "Zn59–O84": 2.79}}], "r²SCAN": [{"eV_higher": 0.04, "net_spin_moment_mu_B": 0, "new_bonds_angstrom": {"Ga2–O84": 1.89, "Ga7–O117": 1.98, "Ga14–N271": 1.9, "Zn59–N271": 2.08, "O84–N271": 1.48, "Al182–N271": 2.13}, "broken_bonds_angstrom": {"Ga2–O72": 3.48, "Ga14–O84": 2.79, "In31–O117": 2.73, "Zn59–O84": 2.81}}, {"net_spin_moment_mu_B": 0, "new_bonds_angstrom": {"Ga2–N271": 2.01, "Ga6–O258": 2.19, "Ga7–O83": 2.06, "Ga7–O117": 1.98, "Ga8–O130": 2.16, "Ga14–N271": 1.95, "Zn59–N271": 2.09, "O84–Al182": 1.84, "O84–N271": 1.44, "Al146–O213": 2.17}, "broken_bonds_angstrom": {"Ga2–O72": 3.72, "Ga7–O84": 3.45, "Ga14–O84": 2.87, "Zn41–O132": 2.6, "Zn59–O84": 3.07}}, {"eV_higher": 0.44, "net_spin_moment_mu_B": 0, "new_bonds_angstrom": {"Ga14–N271": 1.9, "Zn59–N271": 2.01, "O82–Al176": 2.11, "O84–N271": 1.47, "O134–Al182": 1.89, "Al182–N271": 2.08}, "broken_bonds_angstrom": {"Ga14–O84": 2.9, "Ga14–O138": 2.98, "Zn59–O84": 2.56, "O82–Al149": 2.65, "O115–Al182": 2.75, "Al188–O229": 2.57}}, {"eV_higher": 0.49, "net_spin_moment_mu_B": 0, "new_bonds_angstrom": {"Ga2–O84": 1.88, "Ga6–O258": 2.23, "Ga7–O117": 2.17, "Ga7–N271": 2.02, "Ga14–N271": 1.89, "O84–N271": 1.48, "Al146–O213": 2.1}, "broken_bonds_angstrom": {"Ga2–O72": 3.39, "Ga7–O84": 2.88, "Ga14–O84": 2.74, "In31–O117": 2.58}}, {"eV_higher": 0.65, "net_spin_moment_mu_B": 0, "new_bonds_angstrom": {"Ga7–O117": 2.1, "Ga7–N271": 2.19, "Ga14–O115": 2.04, "Ga14–N271": 1.9, "Zn59–N271": 2.04, "O84–Al169": 2.17, "O84–Al182": 1.86, "O84–N271": 1.48, "Al146–O213": 2.02}, "broken_bonds_angstrom": {"Ga7–O84": 2.77, "Ga14–O84": 2.73, "Ga14–O138": 2.95, "In31–O117": 3.15, "Zn59–O84": 2.82}}, {"eV_higher": 0.78, "net_spin_moment_mu_B": 0, "new_bonds_angstrom": {"Ga2–N271": 1.9, "Ga6–O258": 2.22, "Ga7–O117": 2.01, "In21–O72": 2.28, "In37–O72": 2.43, "O84–N271": 1.49}, "broken_bonds_angstrom": {"Ga2–O72": 3.66, "Ga7–O84": 3.09, "In31–O117": 2.87}}, {"eV_higher": 0.86, "net_spin_moment_mu_B": 0, "new_bonds_angstrom": {"Ga2–N271": 1.93, "Ga6–O258": 2.22, "Ga7–N271": 1.94, "O82–Al176": 2.18, "O84–N271": 1.49}, "broken_bonds_angstrom": {"Ga2–O72": 3.57, "Ga7–O84": 2.92, "O82–Al149": 2.52}}, {"eV_higher": 0.91, "net_spin_moment_mu_B": 0, "new_bonds_angstrom": {"Ga7–O83": 2.11, "Ga7–O117": 2.01, "Ga8–O130": 2.22, "Ga14–N271": 1.87, "Zn59–N271": 1.96, "O84–Al182": 1.86, "O84–N271": 1.36}, "broken_bonds_angstrom": {"Ga7–O84": 3.42, "Ga14–O84": 2.81, "Zn59–O84": 2.79}}, {"eV_higher": 1.3, "net_spin_moment_mu_B": 0, "new_bonds_angstrom": {"Ga7–O117": 2.14, "In21–O72": 2.28, "In39–O117": 2.33, "Zn59–N271": 2.08, "O62–N271": 1.49, "Al182–N271": 1.86}, "broken_bonds_angstrom": {"In22–O65": 2.9, "In25–O117": 2.7, "In31–O117": 2.68, "In39–O72": 3.09, "Zn59–O266": 3.23, "O62–Al182": 2.47, "Al156–O210": 2.41}}, {"eV_higher": 1.36, "net_spin_moment_mu_B": 0, "new_bonds_angstrom": {"Ga7–N271": 1.9, "O84–N271": 1.48, "Al146–O213": 2.23, "Al182–N271": 1.97}, "broken_bonds_angstrom": {"Ga7–O84": 2.6}}, {"eV_higher": 1.84, "net_spin_moment_mu_B": 0, "new_bonds_angstrom": {"In25–O134": 2.36, "O82–Al176": 2.08, "O134–N271": 1.53, "Al149–N271": 1.83, "Al179–N271": 2.03, "Al182–N271": 1.99}, "broken_bonds_angstrom": {"O82–Al149": 2.78, "O134–Al149": 2.72}}, {"eV_higher": 1.95, "net_spin_moment_mu_B": 0, "new_bonds_angstrom": {"In25–O134": 2.13, "In31–N271": 2.46, "In37–O218": 2.44, "In39–O117": 2.24, "Zn44–O104": 2.27, "O134–N271": 1.49, "Al149–N271": 1.85, "Al179–N271": 1.89}, "broken_bonds_angstrom": {"In22–O65": 2.94, "In25–O229": 2.85, "In37–O100": 2.81, "In39–O72": 3.26, "O134–Al149": 2.62, "O134–Al179": 2.37}}]}}], "charges_tried_and_not_held": {"r²SCAN": {"+5": "a hole lay in the stack's own filled states, wholly or in part", "−2": "an electron lay in the stack's own empty states, wholly or in part", "−3": "an electron lay in the stack's own empty states, wholly or in part"}}, "agreement_of_the_functionals": {"formation_energies_of_one_sign": "4 of 5"}, "run_times": ["r²SCAN relaxation in our DFT code (270 atoms): 71 s on 16 vCPUs (AMD EPYC).", "search of the defect's forms with the learned potential PET-MAD, 2 runs (271 atoms): 572 to 1,117 s each on 16 vCPUs (AMD EPYC).", "r²SCAN single point with a search for lower states in our DFT code (270 atoms): 135 s on 16 vCPUs (AMD EPYC).", "r²SCAN rough single points on the proposed forms in our DFT code, 8 runs (271 atoms): 126 to 375 s each on 16 vCPUs (AMD EPYC, AMD EPYC 9755, Intel Xeon).", "r²SCAN relaxation in our DFT code, 89 runs (270 to 271 atoms): 10 to 53 s each on one H100.", "relaxations with a learned potential, and not DFT, 10 runs (271 atoms): 12 to 30 s each on one shared H100.", "r²SCAN single point with a search for lower states in our DFT code, 10 runs (271 atoms): 13 to 34 s each on one H100.", "HSE06 relaxation in our DFT code (270 atoms): 19 s on one H200.", "HSE06 single point with a search for lower states in our DFT code (270 atoms): 35 s on one H200.", "HSE06 relaxation in our DFT code, 13 runs (271 to 541 atoms): 14 to 95 s each on one H100.", "HSE06 single point with a search for lower states in our DFT code, 9 runs (271 atoms): 38 to 177 s each on one H100.", "HISS single point with a search for lower states in our DFT code, 6 runs (270 to 271 atoms): 56 to 118 s each on one H100.", "TASK single point with a search for lower states in our DFT code, 5 runs (271 atoms): 13 to 36 s each on one H100.", "TASK single point with a search for lower states in our DFT code (270 atoms): 129 s on 16 vCPUs (AMD EPYC).", "HSE06 relaxation in our DFT code (540 atoms): 555 s on 60 vCPUs (Intel Xeon)."]}